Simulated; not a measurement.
{"formula": "Mg6Si2N", "space_group": "Fm-3m", "property": "surface energy and work function", "of": {"face": "(1 1 0)", "termination": "half a plane of Mg, with Mg2Si2N at 1.50 Å beneath it as cut"}, "method": {"name": "r²SCAN on a slab", "program": "dft", "known_error": "In our r²SCAN tests, work functions were 0.2 eV too low on average and up to 0.7 (37 faces of 16 crystals), and five elements' mean surface energies within 21% of measurement; compounds' are untested."}, "notes": ["The surface stress is rough: in our test on one face of a metal, it went from 0.8 to 1.9 N/m with the mesh and the thickness.", "The cut leaves half of one plane on each side, and a face that ends in a whole plane can have very different values.", "The cut breaks 23.7 Mg–Si (2.99 Å) and 4.0 Mg–N (2.09 Å) bonds per nm², for the two new faces together.", "The slab is bare and stoichiometric. A learned potential (PET-OMat) chose its cut and starting positions, from which r²SCAN relaxed it. A reconstruction may have been missed, and no other thickness was tried."], "values": {"surface_energy_J_per_m2": 1.0, "work_function_eV": 3.03, "tensile_surface_stress_averaged_over_directions_N_per_m": -0.3, "outer_atoms_move_out_from_slab_middle_A": {"Mg": {"least": -0.49, "greatest": -0.3}}}, "structure": {"cell": {"a": 8.46}, "sites": [["Mg", "24e", 0.2465, 0, 0], ["Si", "8c", 0.25, 0.25, 0.25], ["N", "4a", 0, 0, 0]], "relaxed_in": "r²SCAN", "starting_structure": "a guess, made by putting other elements into a known structure and scaling its cell", "slab": {"atoms": 36, "thickness_A": 12.0, "surface_cell": {"a": 5.98, "b": 8.46, "gamma": 90.0}}}, "ground_state": {"method": "r²SCAN", "program": "dft", "energy_above_hull_meV_per_atom": 128, "magnetic_order": "none"}, "run_times": {"this_property": ["The learned potential PET-OMat, first guess at the structure, which DFT may not use (9 atoms): 7 s on 4 vCPUs (Intel Xeon).", "The learned potential PET-OMat, screening and relaxations of candidate slabs, 3 runs (at most 96 atoms): from 25 s (1 face) to 84 s (7 faces) on 16 vCPUs, summing to 2.7 min.", "r²SCAN relaxation in a fixed cell, 3 runs (cell with vacuum): from 11 s (27 atoms, 49 k-points, 5 steps) to 36 s (36 atoms, 35 k-points, 5 steps) on 16 vCPUs (AMD EPYC), summing to 67 s.", "r²SCAN single point, 3 runs (cell with vacuum): from 11 s (27 atoms, 100 k-points) to 40 s (36 atoms, 70 k-points) on 16 vCPUs (AMD EPYC), summing to 76 s.", "r²SCAN single point, 3 runs (9 atoms): from 41 s (1,400 k-points) to 68 s (1,540 k-points) on 4 vCPUs (AMD EPYC), summing to 2.6 min.", "Together these used 92 vCPU-minutes.", "These runs were for 3 cuts of its faces together."]}}